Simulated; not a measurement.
{"formula": "Ag7CrF12", "space_group": "R-3", "property": "electric field gradients and quadrupole couplings", "method": {"name": "r²SCAN+U (U = 1 eV on Cr)", "program": "dft", "known_error": "In our tests on 74 crystals, none a known magnet or with a U, 83 quadrupole couplings lay typically 10% from the measured ones, but small ones can be far off, and in four salts with nearly degenerate d orbitals Fe's Mössbauer splittings were mostly 1.6 to 3 times too large."}, "notes": ["The gradients are for atoms at rest. Vzz is the tensor's principal value of largest size. A coupling is the size of eQVzz/h, for the isotope's tabulated quadrupole moment Q (Stone, IAEA, INDC(NDS)-0833, 2021). A site's number counts its element's sites in the structure's order.", "The gradients are those of the magnetic state, whose order, uneven filling of the orbitals or slight distortion can give a site a gradient or an asymmetry that the structure's symmetry forbids. Where it makes a site's atoms differ, the largest is given. An NQR line leaves out the hyperfine field of that order, which would split it.", "The remaining notes are on the crystal's structure and ground state.", "r²SCAN+U can choose the wrong magnetic order, or give one to a crystal that really has none."], "caution": "Some of these results are doubtful; see the notes after them.", "structure": {"cell": {"a": 12.777, "c": 6.186}, "sites": [["Ag", "3a", 0, 0, 0], ["Ag", "18f", 0.0241, 0.4407, 0.1833], ["Cr", "3b", 0, 0, 0.5], ["F", "18f", 0.0136, 0.4256, 0.6925], ["F", "18f", 0.0421, 0.9052, 0.3207]], "relaxed_in": "r²SCAN+U (U = 1 eV on Cr)", "starting_structure": "a calculated one from the Alexandria database"}, "values": {"sites": {"Ag1": {"Vzz_1e21_V_per_m2": -4.63, "asymmetry": 0.0}, "Ag2": {"Vzz_1e21_V_per_m2": 5.77, "asymmetry": 0.46}, "Cr": {"Vzz_1e21_V_per_m2": -0.46, "asymmetry": 0.0, "Vzz_axis": "along c", "isotope": "53Cr", "quadrupole_coupling_size_MHz": 1.66, "highest_NQR_line_MHz": 0.832}, "F1": {"Vzz_1e21_V_per_m2": -10.3, "asymmetry": 0.99}, "F2": {"Vzz_1e21_V_per_m2": 6.45, "asymmetry": 0.53}}}, "ground_state": {"method": "r²SCAN+U", "program": "dft", "energy_above_hull_meV_per_atom": 66, "magnetic_order": "ferromagnetic"}, "notes_on_the_results": {"notes": ["By Löwdin's projections, Cr's d orbitals hold 4.07 electrons, and dxy + dx²−y² − (dxz + dyz)/2 − dz² is −0.03, with z along the axis of Vzz. These counts move charge from anions to cations, so they compare only between sites with like neighbours, and to about 0.03 electron. A positive imbalance makes Vzz more positive, but uneven p orbitals, which aren't counted, often outweigh it.", "At Ag1, Ag2, F1 and F2, a coarser mesh of k-points may change the gradient by up to a quarter, or by 0.04 × 10²¹ V/m² where it is small.", "Where the asymmetry is near 1, Vzz's sign and axis say little.", "The remaining notes are on the crystal's structure and ground state.", "The electrons with a U may settle in several states, and this is the lowest that a search found in this cell.", "The ground state's Fermi level lies about 0.3 eV below a gap of about 1.4 eV, with 2 holes between them for every 20 atoms.", "The crystal comes out as a metal with its U, which suits insulators: a U favours moments, and an order of charges or orbitals that would open a gap can be missed."]}, "run_times": {"this_property": ["r²SCAN+U single point with electric field gradients, 2 runs (20 atoms, spin-polarised): 67 s (320 k-points) and 1.7 min (625 k-points) on 16 vCPUs (AMD EPYC).", "r²SCAN+U single point (20 atoms, 320 k-points, spin-polarised): 1.8 min on 16 vCPUs (AMD EPYC).", "Together these used 74 vCPU-minutes."]}}